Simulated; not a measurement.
{"formula": "NbWCrMn", "space_group": "F-43m", "property": "optical response and colour of a metal", "method": {"name": "r²SCAN", "program": "dft", "known_error": "In our tests on 21 metals, its reflectance near 633 nm missed the measured one by 4 percentage points in the median, but by 19 to 28 in copper, TiN and AuAl₂, and in an earlier test by 38 in VN."}, "notes": ["The spectrum is that of independent particles, without local fields or spin–orbit coupling. The free electrons' damping isn't calculated, but taken as 0.1 eV. The transitions between bands are smeared by 0.1 eV, and their lifetimes, which would smooth peaks and dips, are left out.", "A reflectance is a flat surface's at normal incidence, and the colour is that of its mirror reflection in daylight. They and ε are means over polarisations. The film is free-standing and has that mean ε, and the sunlight is AM1.5G. The sphere is far smaller than the wavelength, and a value for a range is a mean over photon energy.", "The lowest plasmon is taken as the first energy at which ε₁ rises through zero with an ε₂ under 2, or under 5 if that zero is sharp. The strongest peak of energy loss can lie far higher. Over 8 eV ε₁ often grazes zero, so the plasmon can be many eV wide, and another zero could have counted. Its energy hasn't been tested against measurement.", "The remaining notes are on the crystal's structure and ground state.", "r²SCAN puts the magnetic metals Cr, Fe and Co too low in energy beside many of their compounds, so one that has been made can seem unstable, most of all where that element is among its competing phases."], "values": {"unscreened_plasma_energy_of_free_electrons_eV": 3.78, "lowest_plasmon_eV": 11.3, "interband_onset_eV": null, "reflectance_percent": {"450 nm": 61, "550 nm": 62, "633 nm": 65, "650 nm": 66}, "permittivity_at_633_nm": {"ε1": -0.96, "ε2": 43}, "interband_ε2": {"0.5 eV": 81, "0.75 eV": 38, "1 eV": 34, "1.25 eV": 49, "1.5 eV": 64, "2 eV": 41, "3 eV": 24, "5 eV": 20}, "plasmonic_quality_−ε1/ε2_at_633_nm": 0.02, "colour_CIELAB": {"L*": 83, "a*": 1, "b*": 2, "C*": 2}, "sunlight_absorbed_by_an_opaque_piece_percent": 36, "daylight_through_a_10_nm_film_percent": 11, "absorption_of_a_small_sphere_in_water_um2_per_um3": {"400 to 700 nm": 8.3, "700 to 1350 nm": 2.2}, "mean_interband_ε2_from_800_to_2500_nm": 48}, "structure": {"cell": {"a": 6.056}, "sites": [["Nb", "4a", 0, 0, 0], ["W", "4b", 0.5, 0.5, 0.5], ["Cr", "4c", 0.25, 0.25, 0.25], ["Mn", "4d", 0.75, 0.75, 0.75]], "relaxed_in": "r²SCAN", "starting_structure": "a calculated one from the Alexandria database"}, "ground_state": {"method": "r²SCAN", "program": "dft", "energy_above_hull_meV_per_atom": 152, "magnetic_order": "none"}, "notes_on_the_results": {"notes": ["The mean ε₁ first rises through zero at 0.71 eV, but with an ε₂ of 45 that is too damped to count as a plasmon. The lowest zero that is sharp, or has little loss, is the plasmon at 11.30 eV.", "Up to 8 eV, the mean ε₂ of the transitions between bands has a local peak of 64 at 1.5 eV. It is already over 1 at 0.3 eV, the lowest energy that is looked at, so no onset is given. A clear window, in which it stays under 1 just above the plasmon, is looked for only where the plasmon lies under 5 eV.", "The absorption of a small sphere of it in water has no strong, clear peak between 0.5 and 5 eV, but rises to 23 μm² per μm³ by 5 eV. The sphere's plasmon needs ε₁ near −3.5 and a small ε₂."]}, "run_times": {"this_property": ["r²SCAN single point with independent-particle optics (4 atoms, 10×10×10 k-mesh, 67 bands, k·p interpolation between the k-points): 28 s on 4 vCPUs (AMD EPYC)."]}}